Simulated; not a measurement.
{"series": "Capture at the levels of S_O in α-quartz SiO₂", "what_changes": "the charge", "about": "These values are gathered from the members' own records, and the series may have further members that aren't given here. A pair of members is compared in the methods that have both. The methods disagree on it if two put it in opposite orders, each by more than any stated margin, and it's otherwise too close to tell if one is within that margin. Signs are counted likewise. A percentage is null where the mean size is within the margin. Agreement between methods doesn't show that they're right.", "quantities": [{"quantity": "the level above the valence band, in eV", "methods_and_checks": ["DFT, in supercells of 120 to 224 sites, with the screened hybrid HSE06, r²SCAN with 1/ε∞ of exact exchange (DD-r²SCAN), the middle-range hybrid HISS and plain r²SCAN. Each has its own band edges and its own curves, along the line between the two charges' minima. A small v is a vacancy. HSE06's levels passed their lab check, missing 55 measured ones, mostly in Si, Ge and GaN, by 0.13 eV on average (10% of the gap), while HISS's and r²SCAN's failed it. HSE06's differences within a host missed by 0.14 eV, nearly their own mean size, its only three in oxides were about 0.4 eV too shallow, and no gate oxide or silicon nitride was checked."], "members": [{"member": "(+2/+1)", "note": "Its own record has further notes. In S_O(+2), S has left its site. It's outside the gap in r²SCAN. The search for starts, in HSE06 or r²SCAN, met a state well under its own lowest S_O(+2), at this charge or another, in which the host had rearranged further or another defect had formed. That state wasn't taken as a start."}, {"member": "(+1/0)", "note": "Its own record has further notes.", "HSE06": 1.57, "DD-r²SCAN": 3.22, "HISS": 2.22, "r²SCAN": 0.79}]}, {"quantity": "the mean of the two charges' relaxation energies, in eV", "methods_and_checks": ["DFT, in supercells of 120 to 224 sites, with the screened hybrid HSE06, r²SCAN with 1/ε∞ of exact exchange (DD-r²SCAN), the middle-range hybrid HISS and plain r²SCAN. Each has its own band edges and its own curves, along the line between the two charges' minima. A small v is a vacancy. These missed their lab check: 20 in HSE06, mostly in GaN, were too large by 0.17 eV on average (53% of their mean), as an offset and not a factor, though changes within a host were good to 28%."], "members": [{"member": "(+2/+1)", "note": "Its own record has further notes. In S_O(+2), S has left its site. HSE06's rests on an extended curve. In r²SCAN the relaxation energy of S_O(+2) is from a calculated point that the curves leave out, where the carrier has partly spread."}, {"member": "(+1/0)", "note": "Its own record has further notes.", "DD-r²SCAN": 1.16, "HISS": 1.15, "r²SCAN": 0.95}]}, {"quantity": "the classical barrier to capturing a hole, in eV, where the level is in the gap and the curves give one under 2.5", "methods_and_checks": ["DFT, in supercells of 120 to 224 sites, with the screened hybrid HSE06, r²SCAN with 1/ε∞ of exact exchange (DD-r²SCAN), the middle-range hybrid HISS and plain r²SCAN. Each has its own band edges and its own curves, along the line between the two charges' minima. A small v is a vacancy. These missed their lab check: half of 16 in HSE06 were 0.12 to 2.3 eV where the measured activation energy is under 0.09, so a high one doesn't show that the real capture is slow."], "members": [{"member": "(+2/+1)", "note": "Its own record has further notes. In S_O(+2), S has left its site."}, {"member": "(+1/0)", "note": "Its own record has further notes.", "r²SCAN": 0.0}]}]}